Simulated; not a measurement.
{"formula": "Nb2AlC", "space_group": "P6_3/mmc", "property": "the elastic constants, and the bulk, shear and Young's moduli", "method": {"name": "small strains, starting from the crystal as relaxed in optB88-vdW", "program": "VASP 6.6.1", "run_in": "optB88-vdW", "as_run": ["VASP strained the relaxed crystal, in optB88-vdW."], "in_general": "The cell is strained slightly along each independent direction, its atoms are relaxed, and the elastic constants are read from the stresses, in the ground state's own method and magnetic order. The moduli are Hill's means for a dense polycrystal at 0 K. They say how a perfect crystal gives at first, and nothing of when it yields or breaks. Our DFT code, VASP or ABINIT gives the forces and stresses, and our own scripts fit the constants to them. Outside our DFT code they also relax the atoms, and they correct VASP's stress for its cutoff."}, "notes": ["VASP strained the relaxed crystal, in optB88-vdW."], "structure": {"cell": {"a": 3.123, "c": 13.899}, "sites": [["Nb", "4f", "1/3", "2/3", 0.5897], ["Al", "2c", "1/3", "2/3", 0.25], ["C", "2a", 0, 0, 0]], "relaxed_in": "optB88-vdW", "starting_structure": "a calculated one from the Materials Project"}, "values": {"bulk_modulus_in_GPa": 175, "shear_modulus_in_GPa": 112, "Young's_modulus_in_GPa": 278}, "notes_on_the_results": {"notes": ["Elastic constants in GPa (atoms relaxed under strains of about 2%, x along a and y in the plane of a and b): C₁₁ = 308, C₁₂ = 92.9, C₁₃ = 120, C₃₃ = 289, C₄₄ = 137.", "A polycrystal, by Hill's mean: bulk modulus 175 GPa, shear modulus 112 GPa, Young's modulus 278 GPa, Poisson's ratio 0.24."]}, "run_times": {"this_calculation": ["The learned potential PET-OMat, finite-difference Hessian to precondition DFT's relaxation, 4 runs (8 atoms): 8 to 9 s each on 4 vCPUs (AMD EPYC), summing to 35 s.", "VASP, optB88-vdW relaxation in a fixed cell for the elastic constants, 4 runs (8 atoms, 2,420 k-points): from 5.0 min to 20 min (both of those: 3 steps) on 16 vCPUs, summing to 47 min.", "Together these used 13 vCPU-hours."]}}